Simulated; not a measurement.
{"formula": "Ca2CoRu3Si4", "space_group": "P-4m2", "property": "orbital make-up of the electronic states", "method": {"name": "r²SCAN, with Löwdin's projections of the states", "program": "our DFT code", "known_error": "In our tests on 61 crystals, our DFT code and VASP agreed within 0.05 eV on a centre and 1 point on a share nine times in ten, but another choice of orbitals often changes a share by 10 to 60% of itself, and typically moves a centre by 0.1 eV, or by 0.3 for an early metal's d and 0.7 for a metal's p."}, "notes": ["Our DFT code projects the states on free atoms' orbitals, made orthogonal by Löwdin's method, and our own script averages over energy, so counts and shares are approximate.", "A shell's centre is the mean energy of the middle 80% of its filled states, over all its element's atoms, and its marks are the means around their 10% and 90% points. Its count includes its share of the bonds, so a formally empty shell has one too.", "Energies are from the Fermi level, and states are counted down to −12 eV, or −17 for Si 3p. A shell may have gaps between its marks, so its centre is a mean and needn't be a level. Weight in a distant band can pull a mark far out, and the centre too.", "Densities of states are of both spins, and are converged to about 5%, except beside narrow peaks and in dips. Those at the Fermi level are averaged over about 0.1 eV, so beside a steep edge they take in its tail.", "The rest of the states lies in shells that aren't named, such as most elements' outer s, or in no orbital, as between the atoms. Most metals' empty p shells aren't projected on, so their neighbours' counts and shares take in part of that weight.", "The empty d shell of Ca is projected on for the shares, and not for the counts.", "The d shell of Ca is wide enough to take in part of the neighbours' states, so its weight at the Fermi level can be too high.", "The remaining notes are on the crystal's structure and ground state.", "r²SCAN puts the magnetic metals Cr, Fe and Co too low in energy beside many of their compounds, so one that has been made can seem unstable, most of all where that element is among its competing phases."], "values": {"filled_shells": {"Co 3d": {"electrons_per_atom": 8.1, "centre_eV": -1.67, "lower_mark_eV": -3.3, "upper_mark_eV": -0.8}, "Ru 4d": {"electrons_per_atom": 7.7, "centre_eV": -2.55, "lower_mark_eV": -5.0, "upper_mark_eV": -0.8}, "Si 3p": {"electrons_per_atom": 3.0, "centre_eV": -3.45, "lower_mark_eV": -5.8, "upper_mark_eV": -1.3}}, "states_at_the_fermi_level_per_eV_per_atom": 0.51, "mean_states_per_eV_per_atom_in_ranges_from_the_fermi_level": {"−1.5 to 0 eV": 0.86, "−0.3 to 0 eV": 0.43, "0 to 0.3 eV": 0.49, "0 to 1.5 eV": 0.44}, "shares_at_the_fermi_level_percent": {"Ru 4d": 40, "Si 3p": 19, "Ca 3d": 16, "Co 3d": 11, "the rest": 14}, "states_at_the_fermi_level_per_eV_per_atom_of_its_element": {"Ca 3d": 0.41, "Co 3d": 0.59, "Ru 4d": 0.69, "Si 3p": 0.24}}, "structure": {"cell": {"a": 4.111, "c": 9.71}, "sites": [["Ca", "2g", 0, 0.5, 0.2481], ["Co", "1a", 0, 0, 0], ["Ru", "1b", 0.5, 0.5, 0], ["Ru", "1c", 0.5, 0.5, 0.5], ["Ru", "1d", 0, 0, 0.5], ["Si", "2g", 0, 0.5, 0.617], ["Si", "2g", 0, 0.5, 0.8861]], "relaxed_in": "r²SCAN", "starting_structure": "a calculated one, made by putting other elements into a structure from the Materials Project or the Crystallography Open Database and relaxing it with the learned potential PET-OMat"}, "ground_state": {"method": "r²SCAN", "program": "our DFT code", "energy_above_hull_meV_per_atom": 19, "magnetic_order": "none"}, "notes_on_the_results": {"notes": ["Within 1.5 eV of the Fermi level the density of states, per eV and atom and averaged over about 0.1 eV, is highest (1.40) at −1.40 eV. Within 1.5 eV of the Fermi level it is lowest (0.36) at +0.45 eV."]}, "run_times": {"this_property": ["Our DFT code, r²SCAN single point with density of states, 2 runs (10 atoms, 324 k-points, 1,792-point k-mesh for the density of states): 23 to 29 s each on 16 vCPUs (AMD EPYC).", "Of these, the runs added for the analysis of the shells (methods run: r²SCAN) used 6.1 vCPU-minutes.", "Of these, the runs added for the analysis of the Fermi level (methods run: r²SCAN) used 7.7 vCPU-minutes.", "A calculation may also rest on runs that weren't added for it."]}}